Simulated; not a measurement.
{"formula": "Nb4Au", "space_group": "Fmmm", "property": "relaxed structure and formation energy", "method": {"name": "r²SCAN", "program": "our DFT code", "known_error": "On alloys and other crystals with few anions or none in our tests, it missed measured formation enthalpies by 0.05 eV per atom and volumes by 1.5% on average. Its competing phases and elements may have used any of our builds. Put on one zero, their energies agreed within 0.13 meV per atom in nine of ten, but about one magnetic run in fifty ended in another state."}, "notes": ["A learned potential took the relaxation's first steps, and DFT finished it. No distortion of lower symmetry was looked for, except any that an order of spins or orbitals brings, so the crystal may be unstable against one.", "The values with spin–orbit coupling rest on a further run, with no atom moved. All the others leave it out. In our tests on six compounds, our DFT code and VASP differed by 0.01 eV per atom on average in the coupling's effect on the formation energy.", "The hull is built from a list of measured and predicted phases of these elements, in the same method. Most of those were relaxed by a learned potential and then loosely by DFT, which in a few left the potential's cell as it was.", "In our tests the cohesive energies of 22 transition metals missed by 0.4 eV per atom on average, and a compound carries its elements' errors in proportion.", "The states at the Fermi level are averaged over about 0.1 eV.", "A label such as Nb1 counts that element's sites, in the structure's order.", "The formation energy is relative to bcc Nb and fcc Au."], "structure": {"cell": {"a": 3.437, "b": 4.411, "c": 23.448}, "sites": [["Nb", "8i", 0, 0, 0.199], ["Nb", "8i", 0, 0, 0.4011], ["Au", "4a", 0, 0, 0]], "relaxed_in": "r²SCAN", "before_relaxation": {"source": "a calculated one, made by putting other elements into a structure from the Materials Project or the Crystallography Open Database and relaxing it with the learned potential PET-OMat", "space_group": "Fmmm", "cell": {"a": 3.442, "b": 4.499, "c": 23.436}, "sites": [["Nb", "8i", 0, 0, 0.1984], ["Nb", "8i", 0, 0, 0.4005], ["Au", "4a", 0, 0, 0]]}}, "values": {"formation_energy_eV_per_atom": -0.08, "energy_above_hull_meV_per_atom": 35, "cohesive_energy_eV_per_atom": 5.91, "band_gap_eV": 0.0, "states_at_fermi_level_per_eV_per_atom": 0.89, "unenhanced_sommerfeld_coefficient_mJ_per_K2_per_mol_of_atoms": 2.09, "density_g_per_cm3": 10.62, "volume_Å3_per_atom": 17.78, "magnetic_order": "none", "formation_energy_with_spin_orbit_eV_per_atom": -0.093, "band_gap_with_spin_orbit_eV": 0.0, "states_at_fermi_level_with_spin_orbit_per_eV_per_atom": 0.88, "dimensions_of_bonding": 3, "is_polar": false, "nearest_neighbours_Å": {"Au–Au": 2.8, "Nb–Nb": 2.8}, "neighbours": {"Nb1": "14 Nb at 2.80 to 3.44 Å", "Nb2": "10 Nb at 2.80 to 3.44 Å and 4 Au (2 at 2.89 and 2 at 3.20 Å)", "Au": "4 Au at 2.80 Å and 8 Nb (4 at 2.89 and 4 at 3.20 Å)"}, "lowest_mixture_of_other_formulas": [{"formula": "Nb13Au3", "space_group": "Pmmm", "share_of_atoms": 0.941, "formation_energy_eV_per_atom": -0.11, "structure_is_by_analogy": true}, {"formula": "Nb3Au2", "space_group": "I4/mmm", "share_of_atoms": 0.059, "formation_energy_eV_per_atom": -0.193, "structure_is_from": "the Materials Project"}], "energy_above_that_mixture_meV_per_atom": 35}, "notes_on_the_results": {"notes": ["Another structure of this formula, one from Alexandria in space group C2/m, lies 41 meV per atom above the crystal.", "No lower state came from starting with parallel or opposed spins."]}, "run_times": {"relaxation_and_ground_state": ["Our DFT code, r²SCAN single point, 12 runs: from 8 s (5 atoms, 384 k-points, light settings) to 23 s (10 atoms, 200 k-points, spin-polarised, light settings) on 4 vCPUs (AMD EPYC), summing to 2.7 min.", "Our DFT code, r²SCAN relaxation (5 atoms, 495 k-points, 7 steps): 24 s on 4 vCPUs (AMD EPYC).", "Our DFT code, r²SCAN relaxation (5 atoms, 945 k-points, 5 steps): 11 s on 16 vCPUs (AMD EPYC).", "Our DFT code, r²SCAN single point with band energies (5 atoms, 513 k-points, bands at 388 k-points): 22 s on 4 vCPUs (AMD EPYC).", "Our DFT code, r²SCAN single point with density of states (5 atoms, 297 k-points, 2,376-point k-mesh for the density of states): 16 s on 4 vCPUs (AMD EPYC).", "Our DFT code, r²SCAN+SOC single point with density of states (5 atoms, 297 k-points, 2,376-point k-mesh for the density of states): 18 s on 16 vCPUs (AMD EPYC).", "Together these used 23 vCPU-minutes."]}}